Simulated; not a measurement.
{"formula": "YO", "space_group": "R-3m", "property": "electric field gradients and quadrupole couplings", "method": {"name": "r²SCAN", "program": "dft", "known_error": "In our tests on 74 crystals, 83 quadrupole couplings of various elements lay typically 10% from the measured ones, and within 25% four times in five, though small ones can be far off."}, "notes": ["The gradients are for atoms at rest. Vzz is the tensor's principal value of largest size. A coupling is the size of eQVzz/h, for the isotope's tabulated quadrupole moment Q (Stone, IAEA, INDC(NDS)-0833, 2021). A site's number counts its element's sites in the structure's order."], "caution": "Some of these results are doubtful; see the notes after them.", "values": {"sites": {"Y1": {"Vzz_1e21_V_per_m2": -27.6, "asymmetry": 0.0}, "Y2": {"Vzz_1e21_V_per_m2": 10.6, "asymmetry": 0.0}, "O": {"Vzz_1e21_V_per_m2": -2.3, "asymmetry": 0.0, "Vzz_axis": "along c (towards a neighbouring Y)", "isotope": "17O", "quadrupole_coupling_size_MHz": 1.42, "highest_NQR_line_MHz": 0.427}}}, "structure": {"cell": {"a": 3.596, "c": 19.363}, "sites": [["Y", "3a", 0, 0, 0], ["Y", "3b", 0, 0, 0.5], ["O", "6c", 0, 0, 0.1131]], "relaxed_in": "r²SCAN", "starting_structure": "a calculated one from the Alexandria database"}, "ground_state": {"method": "r²SCAN", "program": "dft", "energy_above_hull_meV_per_atom": 88, "magnetic_order": "none"}, "notes_on_the_results": {"notes": ["By Löwdin's projections, O's p orbital along the axis of Vzz holds 1.69 electrons, and the two across it 1.66 each on average. These counts move charge from anions to cations, so they compare only between sites with like neighbours, and to about 0.03 electron. In our tests an imbalance of under 0.2 electron followed the gradient poorly.", "At Y1 and Y2, a coarser mesh of k-points may change the gradient by up to a quarter, or by 0.04 × 10²¹ V/m² where it is small.", "The remaining notes are on the crystal's structure and ground state.", "The ground state's bands, in r²SCAN, touch or overlap only slightly, and that functional can close a real gap."]}, "run_times": {"this_property": ["r²SCAN single point with electric field gradients, 2 runs (4 atoms): 6 s (6,250 k-points) and 10 s (16,384 k-points) on 16 vCPUs (AMD EPYC).", "r²SCAN single point (4 atoms, 3,200 k-points): 16 s on 4 vCPUs (AMD EPYC).", "Together these used 5.3 vCPU-minutes."]}}